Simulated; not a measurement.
{"formula": "ReIr", "space_group": "P-6m2", "property": "electric field gradients and quadrupole couplings", "method": {"name": "r²SCAN", "program": "dft", "known_error": "These runs use's own PAW data, which differ from the ground state's."}, "notes": ["The gradients are for atoms at rest. Vzz is the tensor's principal value of largest size. A coupling is the size of eQVzz/h, for the isotope's tabulated quadrupole moment Q (Stone, IAEA, INDC(NDS)-0833, 2021).", "Spin–orbit coupling is left out, which can move the gradients at and beside Re and Ir. In our tests it moved some heavy elements' by next to nothing, and Bi's in Bi₂Se₃ by over half."], "caution": "Some of these results are doubtful; see the notes after them.", "structure": {"cell": {"a": 2.751, "c": 4.374}, "sites": [["Re", "1a", 0, 0, 0], ["Ir", "1d", "1/3", "2/3", 0.5]], "relaxed_in": "r²SCAN", "starting_structure": "a calculated one from the Materials Project"}, "values": {"sites": {"Re": {"Vzz_1e21_V_per_m2": 6.8, "asymmetry": 0.0, "isotope": "187Re", "quadrupole_coupling_size_MHz": 319, "highest_NQR_line_MHz": 95.7}, "Ir": {"Vzz_1e21_V_per_m2": -13.9, "asymmetry": 0.0, "Vzz_axis": "along c", "isotope": "191Ir", "quadrupole_coupling_size_MHz": 274, "highest_NQR_line_MHz": 137}}}, "ground_state": {"method": "r²SCAN", "program": "dft", "energy_above_hull_meV_per_atom": 107, "magnetic_order": "none"}, "notes_on_the_results": {"notes": ["By Löwdin's projections in the DFT code, Ir's d orbitals hold 7.83 electrons, and dxy + dx²−y² − (dxz + dyz)/2 − dz² is +0.07, with z along the axis of Vzz. These counts move charge from anions to cations, so they compare only between sites with like neighbours, and to about 0.03 electron. A positive imbalance makes Vzz more positive, but uneven p orbitals, which aren't counted, often outweigh it.", "The gradient at Ir is less sure than the known error says.", "At Re, a coarser mesh of k-points may change the gradient by up to a quarter, or by 0.04 × 10²¹ V/m² where it is small.", "The remaining notes are on the crystal's structure and ground state.", "The crystal lies 107 meV per atom above another structure of this formula, one from OQMD in space group Pmma."]}, "run_times": {"this_property": ["r²SCAN single point with electric field gradients (2 atoms, 41,600 k-points): 83 s on 4 vCPUs (Intel Xeon).", "r²SCAN single point with electric field gradients on a coarser k-mesh as a check (2 atoms, 17,100 k-points): 13 s on 4 vCPUs (Intel Xeon).", "r²SCAN single point (2 atoms, 8,640 k-points): 11 s on 4 vCPUs (Intel Xeon).", "Together these used 7.1 vCPU-minutes."]}}